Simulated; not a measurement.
{"formula": "TiAs2O7", "space_group": "C2/c", "property": "point defect", "of": {"defect": "Si on As's site"}, "method": {"name": "r²SCAN supercell at one k-point, searched from several starting structures in PBEsol, relaxed in VASP, given its energies by single points in our DFT code, corrected for its size, and set against HSE06's band edges", "program": "VASP 6.6.1 for the supercells' structures, with our DFT code for their energies, our DFT code for the band edges and the permittivity, and pydefect 0.10.1 for the correction", "known_error": "Twenty-four acceptors' levels were 0.26 eV from measured ones on average, and mostly too deep; formation energies were 0.5 eV off for Schottky and Frenkel pairs, nearly all in halides, and a like calculation of neutral oxygen vacancies was 0.8 eV off. All those tests but the oxygen vacancies' had VASP's energies for the supercells, and not our DFT code's. The cells weren't relaxed again in our DFT code, which would usually change the energies only slightly. A capture's relaxation and emission peak are more sensitive to that."}, "notes": ["Charges from +3 to −1 were calculated, in a supercell of 80 atoms whose images lie 10.3 Å apart. There, at one mean-value k-point, away from Γ, VASP relaxed 16 defect structures with PBEsol, and then, with r²SCAN, the best at each charge that the defect held. A relaxation stops, often at its first step in the second functional, once it is predicted to gain under 4 meV more in the first or 8 meV in the second, and that gain is counted. One that runs out of steps may have up to 50 meV left. The size correction (after Kumagai and Oba) uses a static permittivity of 14 to 21 by axis.", "Its structure at a charge of +1 isn't described here, and may differ by bonds that are broken or made. Only the nearest neighbours are listed, so longer bonds may be left out. In such a compound of Ti, HSE06's gap may be too wide as well as too narrow, and the levels' depths err with it. The edges' error also passes into the formation energies of charged states, and of those with a shallow or localised carrier.", "The remaining notes are on the crystal's structure and ground state.", "In a wide-gap oxide of Ti, V, Nb, Ta, Mo or W, the gap in r²SCAN is typically 0 to 15% below the measured edge of absorption, by our tests."], "caution": "Some of these results are doubtful; see the notes after them.", "values": {"host_band_gap_eV": 4.58, "stable_charges": null, "transition_levels": [{"charges": "+2/+1", "above_valence_band_eV": null, "below_conduction_band_eV": null}, {"charges": "+1/-1", "above_valence_band_eV": null, "below_conduction_band_eV": null}], "formation_energy_with_fermi_level_at_valence_band_top_eV": {"+2": null, "+1": null, "0": 2.4, "-1": 3.42}, "formation_energy_with_fermi_level_in_mid_gap_eV": 1.13, "growth_for_these_energies": {"favours_the_defect": "most", "chemical_potentials_from_elements_at_0_K_eV": {"Si": -6.86, "As": -1.72}, "in_equilibrium_with": ["O₂ gas at 1000 K and 1 bar", "solid TiO₂ from the Materials Project", "solid SiO₂ from the Materials Project"]}, "unpaired_electrons": {"+2": null, "+1": 0, "-1": 0}, "capture_of_a_carrier": {"charge_before": 0, "captures": "electron", "zero_phonon_line_eV": 3.57, "relaxation_energy_eV": null, "mean_phonon_energy_meV": null, "huang_rhys_factor": null, "classical_barrier_to_nonradiative_capture_eV": null, "emission_peak_if_radiative_eV": null, "emission_width_at_300_K_eV": null}}, "structure": {"cell": {"a": 6.903, "b": 7.973, "c": 9.459, "beta": 103.96}, "sites": [["Ti", "4a", 0, 0, 0], ["As", "8f", 0.1945, 0.3664, 0.1988], ["O", "4e", 0, 0.4716, 0.25], ["O", "8f", 0.1059, 0.1817, 0.13], ["O", "8f", 0.1296, 0.1607, 0.6466], ["O", "8f", 0.2408, 0.0086, 0.9228]], "relaxed_in": "r²SCAN", "starting_structure": "a measured one from the Crystallography Open Database"}, "ground_state": {"method": "r²SCAN", "program": "our DFT code", "energy_above_hull_meV_per_atom": 0, "magnetic_order": "none"}, "notes_on_the_results": {"notes": ["Aligned by the mean electrostatic potential, HSE06's valence-band top lies 0.79 eV below r²SCAN's, and its conduction-band bottom 0.54 eV above r²SCAN's, whose gap is 3.26 eV with the supercell's settings. Unless it is said below, a deep level stays put while those edges move, so its depth changes by that edge's shift.", "The formation energies and levels are from single points in our DFT code with r²SCAN, at the same k-point, on the structures that VASP relaxed: the perfect cell's and the defect's at charges of +3, +2, +1, 0 and −1. The elements' energies are our DFT code's too, as the chemical potentials are. The structures, the spins, the orbitals that decide which states count and the relaxation that follows a capture are VASP's. So are r²SCAN's own gap and band edges above, and the energy by which the perfect crystal traps a carrier, which therefore compares only roughly with the energies here.", "At a charge of −1, it has 4 O at 1.61 to 1.66 Å, where As had 4 O at 1.66 to 1.75 Å. At a charge of +2, with one unpaired electron and 96% of the atoms' spin on two O, it has 4 O at 1.59 to 1.73 Å, where As had 4 O at 1.66 to 1.75 Å (of which 1 O is now 1.98 Å away), and lies 1.1 Å off the site, and one O atom has moved 1.4 Å off its site, and two O have formed a bond of 1.38 Å.", "At a charge of 0 the defect can capture an electron from the conduction-band bottom, which frees 3.57 eV. The energy that the atoms then give to phonons is too sensitive to the small forces that were left on the initial structure, so it isn't given, and nor is what follows from it. Any error in HSE06's gap passes into these energies. This capture is at the level (0/−1), 1.01 eV above the valence-band top and 3.57 eV below the conduction-band bottom. That isn't among the levels above, since the state at a charge of 0 misses being stable by 0.13 eV where it comes nearest. In that state, with one unpaired electron and 68% of the atoms' spin on two O, it has 4 O at 1.60 to 1.66 Å, where As had 4 O at 1.66 to 1.75 Å. The electron is taken from its band's edge, though by this method it first traps itself in this crystal, by 0.45 eV, which would lower the zero-phonon line by as much.", "The closed shell at a charge of +1 came out unstable beside a stable open one, from whose structure it wasn't started. So a lower form or spin of it may have been missed, and its energy and levels aren't settled.", "These numbers aren't settled, and are only for information. With the Fermi level at the valence-band top, the formation energy came out at 1.60 eV at a charge of +1.", "O₂ is taken as no richer than at 1000 K and 1 bar, and all else is at 0 K. With the Fermi level near enough to the valence-band top, or less than 1.16 eV below the conduction-band bottom, its energy is below zero, so it would form until it had pushed the Fermi level back.", "Another form of this crystal is 5 meV per atom lower, so this one may be unstable to a distortion that this supercell can't hold.", "With two or more holes, this defect may have a lower structure than the search found, since two O atoms can then bond, and not every pair was tried. So the values that this is likeliest to change aren't given, and the others are for the structures that were found."]}, "run_times": {"this_property": ["Our DFT code, r²SCAN single point, 7 runs: from 10 s (20 atoms, 45 k-points) to 55 s (80 atoms, 1 k-point) on 4 vCPUs, summing to 3.4 min.", "Our DFT code, HSE06 single point with band energies (20 atoms, 30 k-points, bands at 3 k-points): 74 s on 16 vCPUs (AMD EPYC).", "Our DFT code, r²SCAN single point with band energies (20 atoms, 75 k-points, bands at 4 k-points): 29 s on 4 vCPUs (AMD EPYC).", "Our DFT code, r²SCAN DFPT Γ-point phonons, permittivity and Born charges with their ground state (20 atoms, 45 k-points, further k-points of its own for the field's response): 58 s on 16 vCPUs (AMD EPYC).", "pydefect, finite-size charge corrections, 19 runs: 2 to 3 s each on 4 vCPUs (AMD EPYC), summing to 49 s.", "Its runs, timed or not, include those on the perfect crystal, and any on an element, but not those behind its hull of competing phases."]}}